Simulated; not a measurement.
{"formula": "Mg3Si6P8", "space_group": "P4_332", "property": "point defect", "of": {"defect": "Ge on P's site", "site": ["P", "8c", 0.3537, 0.3537, 0.3537]}, "method": {"name": "HSE06 supercell at one k-point, with the atoms held where r²SCAN left them after a search in PBEsol, and corrected for its size", "program": "VASP 6.6.1, with our DFT code for the band gap and the permittivities, and pydefect 0.10.1 for the correction"}, "notes": ["Only the nearest neighbours are listed, so longer bonds may be left out.", "The remaining notes are on the crystal's structure and ground state.", "The gap in r²SCAN is typically 20 to 30% too narrow, by our tests."], "caution": "Some of these results are doubtful; see the notes after them.", "structure": {"cell": {"a": 11.287}, "sites": [["Mg", "4a", 0.125, 0.125, 0.125], ["Mg", "8c", 0.4888, 0.4888, 0.4888], ["Si", "24e", 0.049, 0.3198, 0.4205], ["P", "8c", 0.3537, 0.3537, 0.3537], ["P", "24e", 0.1117, 0.1374, 0.3757]], "relaxed_in": "r²SCAN", "starting_structure": "a calculated one from the Open Quantum Materials Database"}, "values": {"host_band_gap_eV": 2.69, "stable_charges": [1, 0, -1], "transition_levels": [{"charges": "+1/0", "above_valence_band_eV": 0.16, "below_conduction_band_eV": 2.52}, {"charges": "0/-1", "above_valence_band_eV": 0.6, "below_conduction_band_eV": 2.09}]}, "ground_state": {"method": "r²SCAN", "program": "our DFT code", "energy_above_hull_meV_per_atom": 8, "magnetic_order": "none"}, "notes_on_the_results": {"notes": ["Charges from +1 to −1 were calculated, in a supercell of 68 atoms whose images lie 11.3 Å apart. There, at one mean-value k-point, away from Γ, VASP relaxed eleven defect structures with PBEsol, and then, with r²SCAN, the best at each charge that the defect held. A relaxation stops, often at its first step in the second functional, once it is predicted to gain under 4 meV more in the first or 8 meV in the second, and that gain is counted. One that runs out of steps may have up to 50 meV left. The size correction (after Kumagai and Oba) uses a static permittivity of 10.9. Of two sites it is on the one that is lowest at a charge of −1, by 0.64 eV in PBEsol. Its other charges were started only there, and on another site its levels may differ.", "VASP then ran HSE06 on three of the defect's structures and on the perfect cell, with the atoms held. Those are the states that were stable in r²SCAN or might become so, and the hybrid hasn't tested any other charge. The valence-band top is the perfect cell's highest level, moved by r²SCAN's step from its k-point to the true top, and the gap of 2.7 eV is HSE06's by our DFT code.", "As the Fermi level rises through the gap, the defect's charge goes from +1 to 0, then −1. (+1/0) lies 0.16 eV above the valence-band top and 2.52 eV below the conduction-band bottom. (0/−1) lies 0.60 eV above the valence-band top and 2.09 eV below the conduction-band bottom.", "Counting from the valence-band top, the study from r²SCAN's energies, in the same gap, has (+1/0) at 0.18 eV; (0/−1) at 0.68 eV.", "At a charge of −1, it has 3 Si at 2.42 Å and 1 Mg at 2.62 Å, where P had 3 Si at 2.32 Å and 1 Mg at 2.64 Å. At a charge of 0, with one unpaired electron and 55% of the atoms' spin on one Ge, it has 3 Si at 2.43 Å and 1 Mg at 2.86 Å, where P had 3 Si at 2.32 Å and 1 Mg at 2.64 Å. At a charge of +1, it has 3 Si at 2.41 Å, where P had 3 Si at 2.32 Å and 1 Mg at 2.64 Å (of which 1 Mg is now 3.57 Å away), and lies 0.3 Å off the site.", "HSE06 often makes so wide a gap too narrow, by a few tenths of an eV or, in the widest, by over 2 eV, so levels may lie further from one edge or both than is given, and one just inside the true gap may be missed."], "on_the_method": {"known_error": "Only two deep acceptors' levels were checked, which were 0.06 and 0.13 eV deeper than measured."}}, "run_times": {"this_property": ["Our DFT code, r²SCAN single point (68 atoms, 2×2×2 k-mesh): 41 s on 4 vCPUs (Intel Xeon).", "Our DFT code, HSE06 single point with band energies (68 atoms, 4 k-points, bands at 3 k-points): 6.2 min on 32 vCPUs (Intel Xeon).", "Our DFT code, r²SCAN single point with band energies (68 atoms, 3×3×3 k-mesh, bands at 4 k-points): 40 s on 16 vCPUs (Intel Xeon).", "Our DFT code, r²SCAN DFPT Γ-point phonons, permittivity and Born charges with their ground state (68 atoms, 3×3×3 k-mesh, further k-points of its own for the field's response): 6.9 min on 16 vCPUs (Intel Xeon).", "pydefect, finite-size charge corrections, 12 runs: 2 to 4 s each on 4 vCPUs, summing to 29 s.", "Its runs, timed or not, include those on the perfect crystal, and the semilocal search for the defect's structures."]}}